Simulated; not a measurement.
{"formula": "SrCaRu2Si2", "space_group": "P4mm", "property": "relaxed structure and formation energy", "method": {"name": "r²SCAN", "program": "dft", "known_error": "On alloys and other crystals with few anions or none in our tests, it missed measured formation enthalpies by 0.05 eV per atom and volumes by 1.5% on average. Its competing phases and elements may have used any of our builds. Put on one zero, their energies agreed within 0.13 meV per atom in nine of ten, but about one magnetic run in fifty ended in another state."}, "notes": ["A learned potential took the relaxation's first steps, and DFT finished it. No distortion of lower symmetry was looked for, except any that an order of spins or orbitals brings, so the crystal may be unstable against one.", "The hull is built from a list of measured and predicted phases of these elements, in the same method. Most of those were relaxed by a learned potential and then loosely by DFT, which in a few left the potential's cell as it was.", "In our tests the cohesive energies of 22 transition metals missed by 0.4 eV per atom on average, and a compound carries its elements' errors in proportion.", "The states at the Fermi level are averaged over about 0.1 eV.", "A label such as Si1 counts that element's sites, in the structure's order.", "The formation energy is relative to fcc Sr (ferromagnetic in r²SCAN, unlike the real metal; the moments lower that metal by about 8 meV per Sr atom), fcc Ca, hcp Ru and diamond Si.", "Our list of phases has no other structure of this formula, so none was compared."], "structure": {"cell": {"a": 4.273, "c": 7.052}, "sites": [["Sr", "1a", 0, 0, 0], ["Ca", "1b", 0.5, 0.5, 0.3704], ["Ru", "2c", 0.5, 0, 0.6669], ["Si", "1a", 0, 0, 0.5143], ["Si", "1b", 0.5, 0.5, 0.8237]], "relaxed_in": "r²SCAN", "before_relaxation": {"source": "a calculated one from the Open Quantum Materials Database", "space_group": "P4mm", "cell": {"a": 4.301, "c": 7.008}, "sites": [["Sr", "1a", 0, 0, 0], ["Ca", "1b", 0.5, 0.5, 0.3624], ["Ru", "2c", 0.5, 0, 0.6638], ["Si", "1a", 0, 0, 0.5072], ["Si", "1b", 0.5, 0.5, 0.8249]]}}, "values": {"formation_energy_eV_per_atom": -0.677, "energy_above_hull_meV_per_atom": 8, "cohesive_energy_eV_per_atom": 4.98, "band_gap_eV": 0.0, "states_at_fermi_level_per_eV_per_atom": 0.32, "unenhanced_sommerfeld_coefficient_mJ_per_K2_per_mol_of_atoms": 0.75, "density_g_per_cm3": 4.98, "volume_Å3_per_atom": 21.46, "magnetic_order": "none", "dimensions_of_bonding": 3, "is_polar": true, "nearest_neighbours_Å": {"Ru–Si": 2.39, "Ca–Ru": 2.99, "Sr–Ru": 3.18}, "neighbours": {"Sr": "4 Ru at 3.18 Å, 6 Si (4 at 3.27, 1 at 3.42 and 1 at 3.63 Å) and 4 Ca at 3.99 Å", "Ca": "4 Ru at 2.99 Å, 5 Si (4 at 3.19 and 1 at 3.20 Å) and 4 Sr at 3.99 Å [1 more Si at 3.86 Å]", "Ru": "4 Si (2 at 2.39 and 2 at 2.41 Å), 2 Ca at 2.99 Å, 4 Ru at 3.02 Å and 2 Sr at 3.18 Å", "Si1": "4 Ru at 2.39 Å, 4 Ca at 3.19 Å and 2 Sr at 3.42 and 3.63 Å", "Si2": "4 Ru at 2.41 Å, 1 Ca at 3.20 Å and 4 Sr at 3.27 Å"}, "shortest_distances_of_other_pairs_Å": {"Si–Si": 3.73}, "lowest_mixture_of_other_formulas": [{"formula": "CaRuSi", "space_group": "P4/nmm", "share_of_atoms": 0.5, "formation_energy_eV_per_atom": -0.721, "structure_is_from": "OQMD"}, {"formula": "SrRuSi", "space_group": "P4/nmm", "share_of_atoms": 0.5, "formation_energy_eV_per_atom": -0.65, "structure_is_from": "OQMD"}], "energy_above_that_mixture_meV_per_atom": 8}, "notes_on_the_results": {"notes": ["No lower state came from starting with parallel spins."]}, "run_times": {"relaxation_and_ground_state": ["The learned potential PET-MAD, first guess at the structure, which DFT may not use (6 atoms): 12 s on 4 vCPUs (AMD EPYC).", "r²SCAN single point, 5 runs (6 atoms): from 9 s (256 k-points, light settings) to 14 s (640 k-points) on 4 vCPUs (AMD EPYC), summing to 59 s.", "r²SCAN relaxation (6 atoms, 294 k-points, 6 steps): 19 s on 4 vCPUs (AMD EPYC).", "r²SCAN single point with band energies (6 atoms, 384 k-points, bands at 160 k-points): 18 s on 4 vCPUs (AMD EPYC).", "Together these used 7.2 vCPU-minutes."]}}